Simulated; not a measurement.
{"formula": "AgCuPuO5", "space_group": "C2/c", "property": "electric field gradients and quadrupole couplings", "method": {"name": "r²SCAN+U (U = 3 eV on Cu)", "program": "dft", "known_error": "In our tests on 74 crystals, none a known magnet or with a U, 83 quadrupole couplings lay typically 10% from the measured ones, but small ones can be far off, and in four salts with nearly degenerate d orbitals Fe's Mössbauer splittings were mostly 1.6 to 3 times too large."}, "notes": ["The gradients are for atoms at rest. Vzz is the tensor's principal value of largest size. A coupling is the size of eQVzz/h, for the isotope's tabulated quadrupole moment Q (Stone, IAEA, INDC(NDS)-0833, 2021). A site's number counts its element's sites in the structure's order.", "Spin–orbit coupling is left out, which can move the gradients at and beside Pu. In our tests it moved some heavy elements' by next to nothing, and Bi's in Bi₂Se₃ by over half.", "The gradients are those of the magnetic state, whose order, uneven filling of the orbitals or slight distortion can give a site a gradient or an asymmetry that the structure's symmetry forbids. Where it makes a site's atoms differ, the largest is given. An NQR line leaves out the hyperfine field of that order, which would split it.", "The remaining notes are on the crystal's structure and ground state.", "A partly filled 5f shell has several states in r²SCAN, and a calculation can end in one that is up to 0.1 eV per atom above the lowest, with another gap and another ranking of the magnetic orders.", "r²SCAN puts the filled 5f levels of plutonium too high and the empty ones too low, so the real gap may be much wider than r²SCAN's, as it was by 1.5 to 2 eV in our tests of three dioxides.", "r²SCAN+U can choose the wrong magnetic order, or give one to a crystal that really has none.", "Where Cu is beyond divalent, the gap and the moments can be false: r²SCAN with a U gave both to LaCuO₃, whose films are paramagnetic metals (Wang et al., arXiv:2504.07369, 2025)."], "caution": "The crystal's structure or ground state is in some doubt; see the notes after the results.", "structure": {"cell": {"a": 7.212, "b": 10.045, "c": 6.968, "beta": 114.17}, "sites": [["Ag", "4e", 0, 0.0689, 0.25], ["Cu", "4e", 0, 0.4705, 0.25], ["Pu", "4c", 0.25, 0.25, 0], ["O", "4e", 0, 0.8394, 0.25], ["O", "8f", 0.0786, 0.3309, 0.1062], ["O", "8f", 0.2294, 0.4145, 0.8174]], "relaxed_in": "r²SCAN+U (U = 3 eV on Cu)", "starting_structure": "a calculated one from the Alexandria database"}, "values": {"sites": {"Ag": {"Vzz_1e21_V_per_m2": 11.6, "asymmetry": 0.78}, "Cu": {"Vzz_1e21_V_per_m2": -15.3, "asymmetry": 0.04, "Vzz_axis": "at 69° to its shortest bond (to O)", "isotope": "63Cu", "quadrupole_coupling_size_MHz": 81.4, "highest_NQR_line_MHz": 40.7}, "Pu": {"Vzz_1e21_V_per_m2": null}, "O1": {"Vzz_1e21_V_per_m2": -4.44, "asymmetry": 0.3, "isotope": "17O", "quadrupole_coupling_size_MHz": 2.75, "highest_NQR_line_MHz": 0.81}, "O2": {"Vzz_1e21_V_per_m2": 6.85, "asymmetry": 0.23, "isotope": "17O", "quadrupole_coupling_size_MHz": 4.24, "highest_NQR_line_MHz": 1.26}, "O3": {"Vzz_1e21_V_per_m2": -6.11, "asymmetry": 0.38, "isotope": "17O", "quadrupole_coupling_size_MHz": 3.78, "highest_NQR_line_MHz": 1.1}}}, "ground_state": {"method": "r²SCAN+U", "program": "dft", "energy_above_hull_meV_per_atom": 124, "magnetic_order": "antiferromagnetic"}, "notes_on_the_results": {"notes": ["In 10²¹ V/m², Vzz comes out as +68.5 (asymmetry 0.36) at Pu. That isn't given as a value, since the f shell may be partly filled, and this calculation can't be relied on for which of its orbitals are filled.", "By Löwdin's projections, Cu's d orbitals hold 9.28 electrons, and dxy + dx²−y² − (dxz + dyz)/2 − dz² is −0.59, with z along the axis of Vzz. These counts move charge from anions to cations, so they compare only between sites with like neighbours, and to about 0.03 electron. A positive imbalance makes Vzz more positive, but uneven p orbitals, which aren't counted, often outweigh it.", "The remaining notes are on the crystal's structure and ground state.", "The ground state's moments on plutonium are the spins alone, without the orbital moments that spin–orbit coupling brings. The real moments on plutonium, and their order, may be quite different, or they may vanish.", "The electrons with a U may settle in several states, and this is the lowest that a search found in this cell.", "The ground state's band edges weren't searched for again with spin–orbit coupling, so its gap with that may be too wide."]}, "run_times": {"this_property": ["r²SCAN+U single point with electric field gradients (32 atoms, 90 k-points, spin-polarised): 2.1 min on 16 vCPUs (Intel Xeon).", "r²SCAN+U single point (32 atoms, 90 k-points, spin-polarised): 2.6 min on 16 vCPUs (Intel Xeon).", "Together these used 76 vCPU-minutes."]}}